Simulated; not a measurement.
{"molecule": "ZnCl(iPr-amd)", "what": "The cross section and rate for the ionisation of chloro(N,N'-diisopropylacetamidinato)zinc by electrons, with its polarisability, in the gas", "formula": "C8H17ClN2Zn", "ligands": {"iPr-amd": "N,N'-diisopropylacetamidinato"}, "about": "Each species is calculated as one molecule in vacuum, in its lowest form found. Molecules are chosen to fill series, and some have never been made.", "series": ["The ions of Zn(iPr-amd)X, in the gas", "The ions of ZnClX, in the gas"], "method": {"structure": "The lowest form found of the neutral, a singlet, from starts that the learned potential OrbMol-v2 proposed. It was relaxed in ωB97X-D3(BJ), in PySCF.", "cross_section": "The binary-encounter-Bethe (BEB) model of Kim and Rudd (Phys. Rev. A 50, 3954), a formula with no fitted constant, on the binding and kinetic energies of Hartree–Fock orbitals from PySCF 2.15.1. Those are in def2-TZVP. The level with the largest share (100%) of the orbital that ωB97X-D3(BJ)'s ion lacks is moved to ωB97M-V's vertical ionisation energy, as is any that lies above that, and the others keep Hartree–Fock's energies, which are often too deep. The rates depend strongly on those levels, so they're rougher than the peak. It's the total over all the ions that a collision gives, but leaves out excitation followed by autoionisation. Orbitals of like energies are listed together. Atoms beyond Ne have that basis uncontracted, and SBKJC core potentials, after Huo and Kim (Chem. Phys. Lett. 319, 576). Ionisation from those cores is left out.", "on_G₀W₀'s_levels": "The same sum, on ωB97X-D3(BJ)'s orbitals in that basis, with their binding energies from PySCF's G₀W₀ (density-fitted, by analytic continuation), and with no level moved. Each estimates a band of the photoelectron spectrum, without spin–orbit coupling, though beyond about 20 eV a real band often breaks up into satellites. Levels that DFT puts deeper than 40 eV only keep DFT's energies, and are marked so. A level's make-up is Löwdin's, in the free atoms' orbitals.", "dipole_and_polarisability": "ωB97M-V without its VV10 term, in PySCF, with all electrons in x2c-TZVPPall and diffuse functions. The polarisability is the electronic part alone, from the dipole in small static fields."}, "checks_against_measurements": ["On 13 measured peak cross sections of main-group molecules (etchants, CO2 and halides of Si, Ga, Ge and Sn), BEB on Hartree–Fock's levels is off by a mean of 1.54 Å² (20.6%), and it misses the limits that were set beforehand (20% in values, 50% in their differences, and 85% of those with the right sign). Its mean signed error is -9.8%, and its largest is 3.71 Å². Its differences between related molecules are 38% off, and 10 of the 11 that are clearly not zero have the right sign. On those 13, BEB on G₀W₀'s levels is off by 22.7%, and misses the limits too. On 7 more (alcohols, oxides of nitrogen and C2H2), which are too few to judge, the two are off by 12.5% and 20.6%, or 16.1% and 19.5% with a rough value for SiMe4.", "The rates, and the cross sections away from the peak, aren't checked.", "On 240 measured photoelectron bands up to 20 eV, of 50 small closed-shell molecules with no metal (matched in order), G₀W₀ is off by a mean of 0.24 eV (1.6%) and at most 1.0 eV, which passes the limit of 3% that was set beforehand. On 58 measured first bands of closed shells, many with heavy atoms, G₀W₀ is off by a mean of 0.15 eV (1.3%) and at most 0.5 eV, which passes the limit of 3% that was set beforehand. Radicals' aren't checked.", "On 16 measured polarisabilities (of hydrides, halides, three metallocenes and OsO4), ωB97M-V is off by a mean of 0.31 Å³ (3.6%), which passes the limit of 6% that was set beforehand, as do its trends. It had no case like this one, so this counts as unchecked."], "vertical_ionisation_energy_eV": {"ωB97M-V": 7.81, "PBE0-D3(BJ)": 7.65, "r²SCAN-D4": 7.58, "B2GP-PLYP-D3(BJ)": 7.88}, "Hartree–Fock_orbitals_[binding_eV,kinetic_eV,electrons]": [[8.9, 47.5, 2, "moved to the ionisation energy"], [11.0, 43.2, 2], [11.3, 26.1, 2], [11.6, 40.1, 2], [11.9, 36.6, 2], [12.5, 36.9, 2], [12.9, 31.0, 2], [13.3, 38.2, 2], [13.6, 32.8, 4], [13.9, 32.2, 2], [14.1, 36.2, 2], [14.7, 28.7, 6], [15.5, 29.5, 4], [16.0, 28.5, 2], [16.6, 28.3, 4], [17.0, 29.6, 2], [18.0, 42.5, 2], [18.6, 34.8, 2], [19.6, 46.3, 2], [21.0, 89.2, 2], [21.5, 283.9, 6], [21.6, 301.3, 2], [22.0, 231.5, 2], [23.0, 49.3, 2], [25.4, 35.0, 4], [27.3, 37.0, 2], [27.4, 43.5, 2], [27.9, 20.4, 2], [29.1, 37.9, 2], [31.9, 47.2, 2], [34.8, 48.6, 2], [106.1, 151.0, 6], [158.3, 79.1, 2], [306.1, 435.9, 16], [422.8, 601.8, 4]], "BEB_cross_section_Å²": {"8 eV": 0.032, "10 eV": 0.405, "12 eV": 0.944, "15 eV": 3.24, "20 eV": 9.23, "30 eV": 18.5, "50 eV": 26.8, "70 eV": 28.9, "100 eV": 28.5, "200 eV": 23.1, "500 eV": 14.0, "1000 eV": 8.6}, "its_peak": {"eV": 78, "Å²": 29.0}, "BEB_rate_coefficient_for_Maxwellian_electrons_m³_per_s": {"kT = 2 eV": {"value": 6.9e-16, "with_the_methods'_highest_and_lowest_ionisation_energies": [6.7e-16, 7.5e-16]}, "kT = 3 eV": {"value": 5.1e-15, "with_the_methods'_highest_and_lowest_ionisation_energies": [5.1e-15, 5.4e-15]}, "kT = 5 eV": {"value": 3.4e-14, "with_the_methods'_highest_and_lowest_ionisation_energies": [3.4e-14, 3.5e-14]}, "kT = 10 eV": {"value": 1.9e-13, "with_the_methods'_highest_and_lowest_ionisation_energies": [1.8e-13, 1.9e-13]}}, "on_G₀W₀'s_levels": {"G₀W₀_levels_[binding_eV,kinetic_eV,electrons,make-up]": [[8.1, 50.6, 2, "84% N 2p"], [10.0, 61.0, 2, "51% Cl 3p, 27% N 2p"], [10.7, 30.8, 2, "95% Cl 3p"], [10.7, 44.0, 2, "35% N 2p, 31% Cl 3p"], [11.0, 35.0, 2, "46% Cl 3p, 29% N 2p"], [11.6, 38.1, 2, "60% C 2p"], [12.3, 36.1, 2, "41% Cl 3p, 25% C 2p"], [12.3, 40.4, 2, "61% C 2p, 24% H 1s"], [12.7, 37.2, 2, "42% C 2p, 22% H 1s"], [12.8, 33.9, 4, "55% C 2p, 30% H 1s"], [13.1, 38.3, 2, "46% C 2p, 32% H 1s"], [13.8, 30.0, 6, "57% C 2p, 35% H 1s"], [14.4, 31.0, 4, "66% C 2p, 26% H 1s"], [14.9, 34.0, 2, "59% C 2p, 32% H 1s"], [15.4, 31.0, 4, "65% C 2p, 24% H 1s"], [15.6, 54.8, 2, "54% C 2p"], [15.9, 166.4, 2, "48% Zn 3d, 30% C 2p"], [16.7, 211.2, 2, "67% Zn 3d"], [16.7, 294.5, 4, "96% Zn 3d"], [16.8, 252.4, 2, "83% Zn 3d"], [17.0, 137.2, 2, "40% Zn 3d, 31% C 2p"], [17.2, 91.0, 2, "39% C 2p, 24% N 2p"], [17.7, 53.0, 2, "38% C 2p"], [19.1, 45.4, 2, "29% C 2p, 27% H 1s"], [20.4, 42.2, 2, "29% C 2s, 23% N 2p"], [22.5, 35.9, 4, "48% C 2s, 33% H 1s"], [23.5, 18.1, 2, "90% Cl 3s"], [23.8, 40.8, 4, "40% C 2s, 22% H 1s"], [25.2, 38.8, 2, "59% C 2s"], [27.0, 47.3, 2, "35% N 2s, 29% C 2s"], [29.3, 49.2, 2, "41% N 2s, 34% C 2s"], [90.3, 150.4, 6, "100% Zn 3p", "DFT's"], [137.6, 78.7, 2, "99% Zn 3s", "DFT's"], [280.1, 435.5, 16, "99% C 1s", "DFT's"], [391.8, 601.3, 4, "100% N 1s", "DFT's"]], "BEB_cross_section_Å²": {"10 eV": 0.313, "12 eV": 1.21, "15 eV": 4.32, "20 eV": 11.2, "30 eV": 21.4, "50 eV": 30.1, "70 eV": 32.2, "100 eV": 31.6, "200 eV": 25.7, "500 eV": 15.6, "1000 eV": 9.6}, "its_peak": {"eV": 78, "Å²": 32.3}, "BEB_rate_coefficient_for_Maxwellian_electrons_m³_per_s": {"kT = 2 eV": 7.9e-16, "kT = 3 eV": 6.2e-15, "kT = 5 eV": 4.1e-14, "kT = 10 eV": 2.2e-13}, "agreement": "Its first level, at 8.09 eV, is 3% above ωB97M-V's vertical ionisation energy. Its peak is 11% above that on Hartree–Fock's levels, and its rate at kT = 3 eV is 21% above theirs."}, "in_ωB97M-V": {"dipole_moment_D": 5.59, "mean_polarisability_Å³": 22.9}, "atoms_in_ωB97X-D3(BJ)_Å": "Zn 0.000 0.000 0.000; Cl -1.081 1.832 -0.003; C 3.638 -0.734 -1.687; C 2.234 -1.188 -2.100; C 1.661 -0.295 -3.199; N 1.319 -1.162 -0.972; C 1.240 -2.074 -0.009; C 2.014 -3.365 0.015; N 0.398 -1.715 0.956; C 0.013 -2.545 2.083; C -0.277 -1.639 3.279; C -1.201 -3.413 1.736; H 4.053 -1.387 -0.904; H 4.329 -0.745 -2.545; H 3.599 0.292 -1.287; H 2.300 -2.216 -2.502; H 0.663 -0.645 -3.503; H 1.562 0.741 -2.834; H 2.315 -0.287 -4.085; H 2.744 -3.341 0.839; H 1.339 -4.214 0.194; H 2.555 -3.535 -0.923; H 0.853 -3.211 2.357; H -1.096 -0.942 3.034; H -0.578 -2.226 4.160; H 0.610 -1.043 3.541; H -1.496 -4.048 2.588; H -2.057 -2.771 1.471; H -0.992 -4.067 0.875", "run_times": ["ωB97X-D3(BJ) relaxations of a neutral species, with its vibrations, and its single points in four functionals and with spin–orbit coupling, and its ions at that structure, its Hartree–Fock orbitals and its dipole in small fields, in PySCF (29 atoms): 1,658 s on 16 vCPUs (AMD EPYC).", "ωB97X-D3(BJ) single points of a neutral and its cation, with the neutral's Hartree–Fock orbitals and G0W0 levels, in PySCF (29 atoms): 536 s on 16 vCPUs (Intel Xeon)."]}